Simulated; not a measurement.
{"formula": "Ba2Al2Sn5", "space_group": "P4/mmm", "property": "Bader charges", "method": {"name": "r²SCAN, with Bader's analysis of the density", "program": "our DFT code", "known_error": "In our tests on over 100 crystals, our DFT code's and VASP's mean charges of an element differed by 0.01 e in the median, and by about 0.3 e at most, in perchlorates, where our DFT code's match a calculation with all the electrons."}, "notes": ["Sites are numbered by element in the order of the structure's list, and are given only where an element's atoms differ by 0.05 e or more.", "A Bader charge is not an oxidation state: in a salt it's usually smaller, and in an alloy it also counts how the atoms share the space.", "Our own script averages the atoms' charges, and gives any maximum of the density on a bond between two like atoms of a non-metal or metalloid to those atoms.", "Electrons between the atoms, as in an electride, count as an atom's unless the density has a maximum there.", "The values leave out spin–orbit coupling.", "The remaining notes are on the crystal's structure and ground state.", "r²SCAN puts grey tin, the reference for Sn, about 0.1 eV per atom too far below white tin, the metal (against the real difference in Mehl et al., arXiv:2010.07168). So a metal's formation energy can be about 0.1 eV too high for each Sn atom, as our fit to measured intermetallics also finds, with a wide scatter. That changes its energy above the hull only where elemental Sn is a competing phase."], "values": {"mean_charges_e": {"Ba": 1.15, "Al": 0.29, "Sn": -0.58}, "charges_of_unlike_sites_e": {"Ba1": 1.09, "Ba2": 1.22, "Sn1": -0.2, "Sn2": -0.67}, "mean_basin_volumes_Å3": {"Ba": 27.1, "Al": 20.5, "Sn": 33.0}}, "structure": {"cell": {"a": 4.93, "c": 10.709}, "sites": [["Ba", "1a", 0, 0, 0], ["Ba", "1b", 0, 0, 0.5], ["Al", "2h", 0.5, 0.5, 0.3771], ["Sn", "1c", 0.5, 0.5, 0], ["Sn", "4i", 0, 0.5, 0.2383]], "relaxed_in": "r²SCAN", "starting_structure": "a calculated one from the Alexandria database"}, "ground_state": {"method": "r²SCAN", "program": "our DFT code", "energy_above_hull_meV_per_atom": 133, "magnetic_order": "none"}, "run_times": {"this_property": ["Our DFT code, r²SCAN single point with Bader charges (9 atoms, 384 k-points): 30 s on 4 vCPUs (Intel Xeon)."]}}